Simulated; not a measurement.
{"formula": "Ca2RuZn3", "space_group": "R-3m", "property": "Bader charges", "method": {"name": "r²SCAN, with Bader's analysis of the density", "program": "our DFT code", "known_error": "In our tests on over 100 crystals, our DFT code's and VASP's mean charges of an element differed by 0.01 e in the median, and by about 0.3 e at most, in perchlorates, where our DFT code's match a calculation with all the electrons."}, "notes": ["A Bader charge is not an oxidation state: in a salt it's usually smaller, and in an alloy it also counts how the atoms share the space.", "Our own script averages the atoms' charges, and gives any maximum of the density on a bond between two like atoms of a non-metal or metalloid to those atoms.", "Electrons between the atoms, as in an electride, count as an atom's unless the density has a maximum there."], "structure": {"cell": {"a": 5.437, "c": 13.059}, "sites": [["Ca", "6c", 0, 0, 0.3721], ["Ru", "3a", 0, 0, 0], ["Zn", "9d", 0.5, 0, 0.5]], "relaxed_in": "r²SCAN", "starting_structure": "a calculated one from the Alexandria database"}, "values": {"mean_charges_e": {"Ca": 1.29, "Ru": -1.22, "Zn": -0.46}, "mean_basin_volumes_Å3": {"Ca": 13.8, "Ru": 25.5, "Zn": 19.4}}, "ground_state": {"method": "r²SCAN", "program": "our DFT code", "energy_above_hull_meV_per_atom": 0, "magnetic_order": "none"}, "run_times": {"this_property": ["Our DFT code, r²SCAN single point with Bader charges (6 atoms, 9×9×9 k-mesh): 15 s on 4 vCPUs (AMD EPYC)."]}}